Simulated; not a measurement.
{"formula": "Ta4VW5", "space_group": "P4/mmm", "property": "optical response and colour of a metal", "method": {"name": "r²SCAN", "program": "dft", "known_error": "In our tests on 21 metals, its reflectance near 633 nm missed the measured one by 4 percentage points in the median, but by 19 to 28 in copper, TiN and AuAl₂, and in an earlier test by 38 in VN."}, "notes": ["The spectrum is that of independent particles, without local fields or spin–orbit coupling. The free electrons' damping isn't calculated, but taken as 0.1 eV. The transitions between bands are smeared by 0.1 eV, and their lifetimes, which would smooth peaks and dips, are left out.", "A reflectance is a flat surface's at normal incidence, and the colour is that of its mirror reflection in daylight. They and ε are means over polarisations. The film is free-standing and has that mean ε, and the sunlight is AM1.5G. The sphere is far smaller than the wavelength, and a value for a range is a mean over photon energy.", "The lowest plasmon is taken as the first energy at which ε₁ rises through zero with an ε₂ under 2, or under 5 if that zero is sharp."], "values": {"unscreened_plasma_energy_of_free_electrons_eV": 7.43, "least_unscreened_plasma_energy_over_polarisations_eV": 6.87, "polarisation_of_plasmon_and_onset": "across c", "lowest_plasmon_eV": null, "interband_onset_eV": null, "reflectance_percent": {"450 nm": 51, "550 nm": 50, "633 nm": 54, "650 nm": 56}, "permittivity_at_633_nm": {"ε1": -2.4, "ε2": 17}, "interband_ε2": {"0.5 eV": 26, "0.75 eV": 21, "1 eV": 21, "1.25 eV": 21, "1.5 eV": 22, "2 eV": 16, "3 eV": 18, "5 eV": 22}, "plasmonic_quality_−ε1/ε2_at_633_nm": 0.14, "colour_CIELAB": {"L*": 77, "a*": 1, "b*": 0, "C*": 1}, "sunlight_absorbed_by_an_opaque_piece_percent": 35, "daylight_through_a_10_nm_film_percent": 24, "width_of_hyperbolic_range_eV": 0.0, "absorption_of_a_small_sphere_in_water_um2_per_um3": {"400 to 700 nm": 13, "700 to 1350 nm": 4.8}, "mean_interband_ε2_from_800_to_2500_nm": 21}, "structure": {"cell": {"a": 3.197, "c": 16.006}, "sites": [["Ta", "2g", 0, 0, 0.1953], ["Ta", "2g", 0, 0, 0.3983], ["V", "1a", 0, 0, 0], ["W", "1d", 0.5, 0.5, 0.5], ["W", "2h", 0.5, 0.5, 0.0929], ["W", "2h", 0.5, 0.5, 0.2963]], "relaxed_in": "r²SCAN", "starting_structure": "a calculated one from the Alexandria database"}, "ground_state": {"method": "r²SCAN", "program": "dft", "energy_above_hull_meV_per_atom": 50, "magnetic_order": "none"}, "notes_on_the_results": {"notes": ["The free electrons' plasma energy is 7.43 eV (7.7 across c and 6.9 along c). The plasmon is given for light polarised across c, where the crystal conducts best. That polarisation's ε₁ first rises through zero at 2.07 eV, but with an ε₂ of 17 that is too damped to count as a plasmon. That polarisation has no plasmon up to 24 eV.", "Up to 8 eV, the mean ε₂ of the transitions between bands has a local peak of 23 at 5.1 eV. For light polarised across c, the ε₂ of the transitions between bands is already over 1 at 0.3 eV, the lowest energy that is looked at, so no onset is given.", "Between 0.5 and 5 eV, a small sphere of it in water absorbs with its most prominent peak at 4.16 eV, where its cross-section for each volume is 28 μm² per μm³ and ε is 2.1 + 14i. The sphere's plasmon needs ε₁ near −3.5 and a small ε₂."]}, "run_times": {"this_property": ["r²SCAN single point with independent-particle optics (10 atoms, 392 k-points, 170 bands, k·p interpolation between the k-points): 2.7 min on 4 vCPUs (AMD EPYC)."]}}